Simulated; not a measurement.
{"formula": "SrY", "space_group": "P4/nmm", "property": "magnetic ground state among collinear orders", "method": {"name": "r²SCAN", "program": "dft", "known_error": "On metals with no moment on V to Ni or in an f shell in our tests, it told rightly whether a magnet has a net moment or is an antiferromagnet in 4 of 7, gave moments to 7 of 18 that have no magnetic order, and made weak magnets' moments several times too large. Its competing phases and elements may have used any of our builds. Put on one zero, their energies agreed within 0.13 meV per atom in nine of ten, but about one magnetic run in fifty ended in another state."}, "notes": ["The moments are spins alone, and a site's is that within a sphere whose radius is about 0.4 of its atom's shortest bond.", "r²SCAN can give a metal moments that are too large, or that the real one lacks, and can choose the wrong order."], "caution": "Some of these results are doubtful; see the notes after them.", "structure": {"origin_choice": 2, "cell": {"a": 3.986, "c": 10.91}, "sites": [["Sr", "2c", 0.25, 0.25, 0.1559], ["Y", "2c", 0.25, 0.25, 0.5931]], "relaxed_in": "r²SCAN", "starting_structure": "a calculated one from the Alexandria database"}, "values": {"magnetic_order": "ferromagnetic", "kind_of_order_is_decided_in_this_method": true, "net_moment_μB_per_formula_unit": 0.26, "magnetisation_T": 0.035, "site_moments_μB": {"Sr": -0.06, "Y": [0.29, 0.14]}, "spin_polarisation_at_fermi_level_percent": -31, "list_of_orders_from_another_structure_or_filling": [{"order": "parallel spins with another filling of the orbitals", "energy_meV_per_magnetic_atom": -6.3}, {"order": "parallel spins", "energy_meV_per_magnetic_atom": 0}, {"order": "spins opposed in all of the Y–Y pairs at 9.26 Å", "energy_meV_per_magnetic_atom": 14.8}, {"order": "no moments", "energy_meV_per_magnetic_atom": 72}]}, "ground_state": {"method": "r²SCAN", "program": "dft", "energy_above_hull_meV_per_atom": null}, "notes_on_the_results": {"notes": ["By their coarse meshes of k-points, the list's energies can be several meV off.", "The runs in the list of orders had another structure, spin state or filling of the orbitals than the ground state, so their energies don't measure the coupling of its spins.", "The polarisation is averaged over about 0.1 eV, and is negative since it favours the minority spin.", "This is the lowest state found from eight collinear starts. The list's distances and energies, per magnetic atom, are from rougher runs with fewer k-points, on the structure to which parallel spins first relaxed. With the two compared states relaxed and with the full k-points, the best other state lies 5.6 meV per magnetic atom higher. The atoms that count as magnetic here are half of the Y.", "Parallel spins end 9.0 meV per magnetic atom lower from a later start than from their first one, which may come from another structure, other moments or another filling of the orbitals.", "A distortion to a lower symmetry shifts atoms by up to 0.01 Å, which is averaged out in the structure that is given."]}}